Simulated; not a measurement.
{"formula": "BaLaAgSe2S", "space_group": "Cmcm", "property": "point defect", "of": {"defect": "Ba vacancy"}, "method": {"name": "r²SCAN+rVV10 supercell at one k-point, searched from several starting structures in PBEsol, corrected for its size, and set against HSE06's band edges", "program": "VASP 6.6.1, with our DFT code for the band edges and the permittivity, and pydefect 0.10.1 for the correction", "known_error": "This sort of defect wasn't checked systematically, but donors' levels deeper than 0.1 eV were 0.4 eV from measured ones on average, and anion vacancies' 0.6 eV, and localised holes were up to 0.8 eV too deep; formation energies were 0.5 eV off for Schottky and Frenkel pairs, nearly all in halides, and a like calculation of neutral oxygen vacancies was 0.8 eV off."}, "notes": ["Charges from +4 to −2 were calculated, in a supercell of 48 atoms whose images lie 9.6 Å apart. There, at one mean-value k-point, away from Γ, VASP relaxed 37 defect structures with PBEsol, and then, with r²SCAN+rVV10, the best at each charge that the defect held. A relaxation stops, often at its first step in the second functional, once it is predicted to gain under 4 meV more in the first or 8 meV in the second, and that gain is counted. One that runs out of steps may have up to 50 meV left. The size correction (after Kumagai and Oba) uses a static permittivity of 12.4 to 15.5 by axis.", "Only the nearest neighbours are listed, so longer bonds may be left out.", "The remaining notes are on the crystal's structure and ground state.", "r²SCAN+rVV10 puts Cu's and Ag's filled d levels too high, so such a compound's gap is typically 0.6 to 1.1 eV too narrow, and can close."], "caution": "Some of these results are doubtful; see the notes after them.", "values": {"host_band_gap_eV": 2.31, "stable_charges": null, "transition_levels": [{"charges": "0/-1", "above_valence_band_eV": null, "below_conduction_band_eV": null}, {"charges": "-1/-2", "above_valence_band_eV": 0.55, "below_conduction_band_eV": 1.76, "kind": "hole localised at the defect"}], "formation_energy_with_fermi_level_at_valence_band_top_eV": {"+2": 2.59, "0": null, "-1": 2.9, "-2": 3.44}, "formation_energy_with_fermi_level_in_mid_gap_eV": 1.13, "growth_for_these_energies": {"favours_the_defect": "most", "chemical_potentials_from_elements_at_0_K_eV": {"Ba": -4.83}, "in_equilibrium_with": ["solid Ag₂Se from the Materials Project", "solid BaSe₃ from the Materials Project", "solid LaSeS from the Materials Project"]}, "opposite_growth": {"chemical_potentials_from_elements_at_0_K_eV": {"Ba": -3.91}, "in_equilibrium_with": ["elemental Ag", "solid BaLaAgSe₃ (structure by analogy)", "solid BaSe from the Materials Project", "solid La₂S₃ from the Materials Project"], "adds_to_formation_energy_eV": 0.92}, "unpaired_electrons": {"-1": 1, "-2": 0}}, "structure": {"cell": {"a": 4.343, "b": 14.02, "c": 10.804}, "sites": [["Ag", "4c", 0, 0.4732, 0.25], ["Ba", "4c", 0, 0.7399, 0.25], ["La", "4a", 0, 0, 0], ["Se", "8f", 0, 0.3567, 0.0588], ["S", "4c", 0, 0.0755, 0.25]], "relaxed_in": "r²SCAN+rVV10", "starting_structure": "a calculated one from the Open Quantum Materials Database"}, "ground_state": {"method": "r²SCAN+rVV10", "program": "our DFT code", "energy_above_hull_meV_per_atom": 0, "magnetic_order": "none"}, "notes_on_the_results": {"notes": ["Aligned by the mean electrostatic potential, HSE06's valence-band top lies 0.33 eV below r²SCAN+rVV10's, and its conduction-band bottom 0.12 eV above r²SCAN+rVV10's, whose gap is 1.86 eV with the supercell's settings. Unless it is said below, a deep level stays put while those edges move, so its depth changes by that edge's shift.", "At the level (−1/−2) the hole is localised on and around one Se (one with 1 Ag, 2 Ba and 2 La neighbours). Its energy is taken from the orbital that it empties, in the distorted cell with that orbital filled, since r²SCAN would spread it out, and moves with the valence-band top from r²SCAN to HSE06. In our tests holes that spread this far over their neighbours came out 0.2 to 0.3 eV too deep in a cell of the usual size.", "At a charge of −2, its 2 nearest S (at first 3.17 Å away) move about 0.05 Å outwards, its 6 nearest Se (at first 3.41 to 3.60 Å away) move about 0.1 Å outwards, and its nearest Ag (at first 3.74 Å away) moves by under 0.05 Å on average. At a charge of +2, one Se atom nearby moves 2.8 Å, into the empty site, and then has 1 S at 2.30 Å and 1 Se at 2.40 Å. At a charge of −1 the defect has the localised hole. 32% of its orbital is on one Se, with 24% on one Ag and 18% on another Se nearby. The first Se's bond to Ag, of 2.61 Å, shortens by 0.02 Å, its 2 bonds to La, of 3.01 Å, lengthen by 0.11 Å, and its 2 bonds to Ba, of 3.38 Å, shorten by 0.03 Å. The Se moves 0.19 Å relative to those neighbours.", "At a charge of 0 it or the atoms near it can rearrange, but the best such structure that was found misses being stable by 0.14 eV where it comes nearest: its 2 nearest S (at first 3.17 Å away) move by up to 0.1 Å outwards and 0.3 Å inwards, its 6 nearest Se (at first 3.41 to 3.60 Å away) move by up to 0.1 Å outwards and 0.6 Å inwards, and its nearest Ag (at first 3.74 Å away) moves by under 0.05 Å on average, and two Se have formed a bond of 2.51 Å.", "The following capture's numbers are only for information, and aren't settled, since the carrier is loosely trapped, and in GaN such a one's emission came out 0.8 eV too low. At a charge of −1 the defect can capture an electron from the conduction-band bottom, which frees 1.76 eV. The atoms then move, by 3.9 amu^½ Å in mass-weighted distance, and give 0.43 eV to phonons, so the emission peaks at 1.33 eV. Of that relaxation, 0.15 eV is the correction for the cell's size, mostly for the ions' polarisation beyond it. The motion and its forces are only those within the cell. By the forces that set off that motion, the phonons' mean energy is 17 meV, and so the Huang–Rhys factor is 25. That makes the band 0.20 eV wide at half its height in the cold, and 0.36 eV at 300 K. The two states' parabolas cross 1.0 eV up, which is the classical barrier to capture without light. Any error in HSE06's gap passes into these energies.", "At a charge of 0 or above, the vacancy's holes can bond the anions around it in many ways. So further starting structures brought those anions together, or moved one towards the empty site. The most promising new structures, if any, were also relaxed in r²SCAN+rVV10, and count where it finds them clearly lower. A still lower one isn't ruled out. Much of the conduction-band bottom lies on La, whose 4f levels r²SCAN+rVV10 misplaces, so the defect's levels are less sure than usual.", "These further numbers aren't settled. A state at a charge of +1 isn't counted, since this method can't put a further, loosely held hole on the same footing as the trapped first one. If it is counted, then by r²SCAN+rVV10's own states, at +4, +3, +2, +1, 0, −1 and −2, without the trapped one, (+2/0) lies 0.17 eV above the valence-band top, the metastable (+2/+1) lies 0.20 eV above the valence-band top, (0/−2) lies 0.25 eV above the valence-band top and the metastable (0/−1) lies 0.35 eV above the valence-band top. A carrier in a wide orbital is counted from its band edge there, and moves with it from r²SCAN to HSE06. The energy of so spread a hole depends on the cell. At its one k-point, the perfect crystal's highest filled level lies 0.25 eV below the valence-band top.", "Whether a charge more positive than 0 is stable isn't known, since that turns on an energy that this method can't give.", "These numbers aren't settled, and are only for information. The charges that came out stable are +2, −1 and −2. With the Fermi level at the valence-band top, the formation energy came out at 2.85 eV or less at a charge of 0. A bound isn't a run's energy, but that of the next charge with a weakly bound carrier added. Counted from the valence-band top, the runs put the level (+2/−1) at 0.10 eV.", "With the Fermi level less than 0.59 eV below the conduction-band bottom its energy is below zero, so it would form until it had pushed the Fermi level back."]}, "run_times": {"this_property": ["Our DFT code, r²SCAN single point, 2 runs (12 atoms): 12 s (48 k-points) and 18 s (144 k-points) on 4 vCPUs (AMD EPYC).", "Our DFT code, r²SCAN single point with band energies (12 atoms, 48 k-points, bands at 52 k-points): 10 s on 16 vCPUs (AMD EPYC).", "Our DFT code, r²SCAN single point with band energies, 2 runs (12 atoms, 48 k-points): 13 s (bands at 16 k-points) and 14 s (bands at 8 k-points) on 4 vCPUs (AMD EPYC).", "Our DFT code, HSE06 single point with band energies (12 atoms, 48 k-points, bands at 2 k-points): 4.6 min on 16 vCPUs (Intel Xeon).", "Our DFT code, r²SCAN single point with band energies (12 atoms, 81 k-points, bands at 4 k-points): 21 s on 4 vCPUs (Intel Xeon).", "Our DFT code, r²SCAN DFPT Γ-point phonons, permittivity and Born charges with their ground state (12 atoms, 48 k-points, further k-points of its own for the field's response): 55 s on 16 vCPUs (AMD EPYC).", "pydefect, finite-size charge corrections, 44 runs: 2 to 4 s each on 4 vCPUs (AMD EPYC), summing to 1.7 min.", "Its runs, timed or not, include those on the perfect crystal, and any on an element, but not those behind its hull of competing phases."]}}